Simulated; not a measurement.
{"formula": "Ca2Ni4GaGe3", "space_group": "P-4m2", "property": "optical response and colour of a metal", "method": {"name": "r²SCAN", "program": "dft", "known_error": "In our tests on 21 metals, its reflectance near 633 nm missed the measured one by 4 percentage points in the median, but by 19 to 28 in copper, TiN and AuAl₂, and in an earlier test by 38 in VN."}, "notes": ["The spectrum is that of independent particles, without local fields or spin–orbit coupling. The free electrons' damping isn't calculated, but taken as 0.1 eV. The transitions between bands are smeared by 0.1 eV, and their lifetimes, which would smooth peaks and dips, are left out.", "A reflectance is a flat surface's at normal incidence, and the colour is that of its mirror reflection in daylight. They and ε are means over polarisations. The film is free-standing and has that mean ε, and the sunlight is AM1.5G. The sphere is far smaller than the wavelength, and a value for a range is a mean over photon energy.", "The lowest plasmon is taken as the first energy at which ε₁ rises through zero with an ε₂ under 2, or under 5 if that zero is sharp. The strongest peak of energy loss can lie far higher. Over 8 eV ε₁ often grazes zero, so the plasmon can be many eV wide, and another zero could have counted. Its energy hasn't been tested against measurement."], "structure": {"cell": {"a": 4.074, "c": 9.716}, "sites": [["Ca", "2g", 0, 0.5, 0.2477], ["Ni", "1a", 0, 0, 0], ["Ni", "1b", 0.5, 0.5, 0], ["Ni", "2g", 0, 0.5, 0.6313], ["Ga", "1c", 0.5, 0.5, 0.5], ["Ge", "1d", 0, 0, 0.5], ["Ge", "2g", 0, 0.5, 0.8751]], "relaxed_in": "r²SCAN", "starting_structure": "a calculated one from the Alexandria database"}, "values": {"unscreened_plasma_energy_of_free_electrons_eV": 4.79, "least_unscreened_plasma_energy_over_polarisations_eV": 3.94, "polarisation_of_plasmon_and_onset": "across c", "lowest_plasmon_eV": 15.46, "interband_onset_eV": null, "reflectance_percent": {"450 nm": 46, "550 nm": 58, "633 nm": 64, "650 nm": 63}, "permittivity_at_633_nm": {"ε1": -8.6, "ε2": 14}, "interband_ε2": {"0.5 eV": 86, "0.75 eV": 45, "1 eV": 29, "1.25 eV": 21, "1.5 eV": 15, "2 eV": 13, "3 eV": 6.8, "5 eV": 7.4}, "plasmonic_quality_−ε1/ε2_at_633_nm": 0.6, "colour_CIELAB": {"L*": 81, "a*": 0, "b*": 13, "C*": 13}, "sunlight_absorbed_by_an_opaque_piece_percent": 35, "daylight_through_a_10_nm_film_percent": 37, "width_of_hyperbolic_range_eV": 0.0, "absorption_of_a_small_sphere_in_water_um2_per_um3": {"400 to 700 nm": 29, "700 to 1350 nm": 5.6}, "mean_interband_ε2_from_800_to_2500_nm": 35}, "ground_state": {"method": "r²SCAN", "program": "dft", "energy_above_hull_meV_per_atom": 12, "magnetic_order": "none"}, "notes_on_the_results": {"notes": ["The free electrons' plasma energy is 4.79 eV (5.2 across c and 3.9 along c). The plasmon is given for light polarised across c, where the crystal conducts best. That polarisation's ε₁ first rises through zero at 3.70 eV, but with an ε₂ of 5.8 that is too damped to count as a plasmon. The lowest zero that is sharp, or has little loss, is the plasmon at 15.46 eV.", "Up to 8 eV, the mean ε₂ of the transitions between bands has local peaks of 8.4 at 4.4 eV and 6.6 at 6.9 eV. For light polarised across c, the ε₂ of the transitions between bands is already over 1 at 0.3 eV, the lowest energy that is looked at, so no onset is given. A clear window, in which it stays under 1 just above the plasmon, is looked for only where the plasmon lies under 5 eV.", "At 633 nm, depending on the polarisation, it reflects 62% across c and 67% along c, a contrast of 5 points.", "Between 0.5 and 5 eV, a small sphere of it in water absorbs with its most prominent peak at 3.60 eV, where its cross-section for each volume is 46 μm² per μm³ and ε is −0.61 + 6.2i for the polarisation that absorbs most. By 5 eV that cross-section has risen further, to 61. The sphere's plasmon needs ε₁ near −3.5 and a small ε₂.", "From 3.14 eV to 3.70 eV, ε₁ is negative for one polarisation and positive for another, and that is the widest of several such stretches. But to count as hyperbolic it has to be larger in size than ε₂ in both, and no such range is 0.05 eV wide. Within that stretch it comes nearest at 3.52 eV, where ε is −0.87 + 6.7i across c and 1.4 + 6.1i along c."]}, "run_times": {"this_property": ["r²SCAN single point with independent-particle optics (10 atoms, 384 k-points, 192-point k-mesh for the optics, 157 bands, k·p interpolation between the k-points): 1.7 min on 4 vCPUs (AMD EPYC)."]}}